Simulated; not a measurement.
{"formula": "FeCoSn2", "space_group": "P2/m", "property": "Bader charges", "method": {"name": "r²SCAN, with Bader's analysis of the density", "program": "our DFT code", "known_error": "In our tests on over 100 crystals, our DFT code's and VASP's mean charges of an element differed by 0.01 e in the median, and by about 0.3 e at most, in perchlorates, where our DFT code's match a calculation with all the electrons."}, "notes": ["Sites are numbered by element in the order of the structure's list, and are given only where an element's atoms differ by 0.05 e or more.", "A Bader charge is not an oxidation state: in a salt it's usually smaller, and in an alloy it also counts how the atoms share the space.", "Our own script averages the atoms' charges, and gives any maximum of the density on a bond between two like atoms of a non-metal or metalloid to those atoms.", "Electrons between the atoms, as in an electride, count as an atom's unless the density has a maximum there.", "The values leave out spin–orbit coupling.", "The remaining notes are on the crystal's structure and ground state.", "r²SCAN puts the magnetic metals Cr, Fe and Co too low in energy beside many of their compounds, so one that has been made can seem unstable, most of all where that element is among its competing phases. r²SCAN puts grey tin, the reference for Sn, about 0.1 eV per atom too far below white tin, the metal (against the real difference in Mehl et al., arXiv:2010.07168). So a metal's formation energy can be about 0.1 eV too high for each Sn atom, as our fit to measured intermetallics also finds, with a wide scatter. That changes its energy above the hull only where elemental Sn is a competing phase.", "r²SCAN can give a metal moments that are too large, or that the real one lacks, and can choose the wrong order."], "caution": "The crystal's structure or ground state is in some doubt; see the notes after the results.", "values": {"mean_charges_e": {"Fe": 0.08, "Co": -0.31, "Sn": 0.12}, "charges_of_unlike_sites_e": {"Fe1": 0.05, "Fe2": 0.18, "Fe3": 0.01, "Sn1": 0.16, "Sn2": 0.05, "Sn3": 0.14}, "mean_basin_volumes_Å3": {"Fe": 12.9, "Co": 13.4, "Sn": 22.2}}, "structure": {"cell": {"a": 5.176, "b": 4.36, "c": 9.415, "beta": 92.11}, "sites": [["Fe", "1a", 0, 0, 0], ["Fe", "1c", 0, 0, 0.5], ["Fe", "1d", 0.5, 0, 0], ["Co", "1g", 0.5, 0, 0.5], ["Co", "2m", 0.225, 0, 0.7443], ["Sn", "2m", 0.2703, 0, 0.2501], ["Sn", "2n", 0.2444, 0.5, 0.9079], ["Sn", "2n", 0.2599, 0.5, 0.586]], "relaxed_in": "r²SCAN", "starting_structure": "a calculated one from the Materials Project"}, "ground_state": {"method": "r²SCAN", "program": "our DFT code", "energy_above_hull_meV_per_atom": 178, "magnetic_order": "antiferromagnetic"}, "notes_on_the_results": {"notes": ["The remaining notes are on the crystal's structure and ground state.", "Against the structure on which the magnetic orders were first compared, the lowest one's relaxation strains the crystal by up to 1.7% and shifts atoms by up to 0.09 Å."]}, "run_times": {"this_property": ["Our DFT code, r²SCAN single point with Bader charges (24 atoms, 224 k-points, spin-polarised): 2.2 min on 16 vCPUs (AMD EPYC)."]}}